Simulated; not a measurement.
{"formula": "Rb5I4Cl", "space_group": "Immm", "property": "Bader charges", "method": {"name": "r²SCAN+rVV10, with Bader's analysis of the density", "program": "our DFT code", "known_error": "In our tests on over 100 crystals, our DFT code's and VASP's mean charges of an element differed by 0.01 e in the median, and by about 0.3 e at most, in perchlorates, where our DFT code's match a calculation with all the electrons."}, "notes": ["A Bader charge is not an oxidation state: in a salt it's usually smaller, and in an alloy it also counts how the atoms share the space.", "Our own script averages the atoms' charges, and gives any maximum of the density on a bond between two like atoms of a non-metal or metalloid to those atoms.", "The values leave out spin–orbit coupling.", "The remaining notes are on the crystal's structure and ground state.", "The gap of a halide in r²SCAN+rVV10 is typically 25 to 35% too narrow, by our tests.", "With spin–orbit coupling a gap in r²SCAN+rVV10 is usually too narrow, so it needn't be nearer the real one than the gap without."], "structure": {"cell": {"a": 5.029, "b": 7.187, "c": 25.373}, "sites": [["Rb", "2a", 0, 0, 0], ["Rb", "4i", 0, 0, 0.2037], ["Rb", "4i", 0, 0, 0.413], ["I", "4j", 0.5, 0, 0.1003], ["I", "4j", 0.5, 0, 0.3072], ["Cl", "2d", 0.5, 0, 0.5]], "relaxed_in": "r²SCAN+rVV10", "starting_structure": "a calculated one from the Alexandria database"}, "values": {"mean_charges_e": {"Rb": 0.83, "I": -0.82, "Cl": -0.87}, "mean_basin_volumes_Å3": {"Rb": 30.5, "I": 63.0, "Cl": 44.5}}, "ground_state": {"method": "r²SCAN+rVV10", "program": "our DFT code", "energy_above_hull_meV_per_atom": 15, "magnetic_order": "none"}, "notes_on_the_results": {"notes": ["The basins leave out 2% of the cell, where the density is under 0.001 electrons per bohr³."]}, "run_times": {"this_property": ["Our DFT code, r²SCAN+rVV10 single point with Bader charges (10 atoms, 96 k-points): 53 s on 4 vCPUs (Intel Xeon)."]}}